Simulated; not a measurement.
{"formula": "TiFe4Rh", "space_group": "F-43m", "property": "orbital make-up of the electronic states", "method": {"name": "r²SCAN, with Löwdin's projections of the states", "program": "our DFT code", "known_error": "In our tests on 61 crystals, our DFT code and VASP agreed within 0.05 eV on a centre and 1 point on a share nine times in ten, but another choice of orbitals often changes a share by 10 to 60% of itself, and typically moves a centre by 0.1 eV, or by 0.3 for an early metal's d and 0.7 for a metal's p."}, "notes": ["Our DFT code projects the states on free atoms' orbitals, made orthogonal by Löwdin's method, and our own script averages over energy, so counts and shares are approximate.", "A shell's centre is the mean energy of the middle 80% of its filled states, over all its element's atoms, and its marks are the means around their 10% and 90% points. Its count includes its share of the bonds, so a formally empty shell has one too.", "Energies are from the Fermi level, and states are counted down to −12 eV, or −17 for Ti 3d. A shell may have gaps between its marks, so its centre is a mean and needn't be a level. Weight in a distant band can pull a mark far out, and the centre too.", "Densities of states are of both spins, and are converged to about 5%, except beside narrow peaks and in dips. Those at the Fermi level are averaged over about 0.1 eV, so beside a steep edge they take in its tail.", "The rest of the states lies in shells that aren't named, such as most elements' outer s, or in no orbital, as between the atoms. Most metals' empty p shells aren't projected on, so their neighbours' counts and shares take in part of that weight.", "The remaining notes are on the crystal's structure and ground state.", "r²SCAN puts the magnetic metals Cr, Fe and Co too low in energy beside many of their compounds, so one that has been made can seem unstable, most of all where that element is among its competing phases.", "r²SCAN can give a metal moments that are too large, or that the real one lacks, and can choose the wrong order."], "caution": "The crystal's structure or ground state is in some doubt; see the notes after the results.", "structure": {"cell": {"a": 6.777}, "sites": [["Ti", "4a", 0, 0, 0], ["Fe", "16e", 0.6248, 0.6248, 0.6248], ["Rh", "4c", 0.25, 0.25, 0.25]], "relaxed_in": "r²SCAN", "starting_structure": "a calculated one from the Alexandria database"}, "values": {"filled_shells": {"Ti 3d": {"electrons_per_atom": 2.8, "centre_eV": -2.06, "lower_mark_eV": -4.4, "upper_mark_eV": -0.4}, "Fe 3d": {"electrons_per_atom": 6.7, "centre_eV": -2.69, "lower_mark_eV": -4.7, "upper_mark_eV": -1.0}, "Rh 4d": {"electrons_per_atom": 8.3, "centre_eV": -2.8, "lower_mark_eV": -4.6, "upper_mark_eV": -1.2}}, "states_at_the_fermi_level_per_eV_per_atom": 0.85, "mean_states_per_eV_per_atom_in_ranges_from_the_fermi_level": {"−1.5 to 0 eV": 1.08, "−0.3 to 0 eV": 0.75, "0 to 0.3 eV": 0.94, "0 to 1.5 eV": 0.8}, "shares_at_the_fermi_level_percent": {"Fe 3d": 51, "Ti 3d": 22, "Rh 4d": 17, "the rest": 10}, "states_at_the_fermi_level_per_eV_per_atom_of_its_element": {"Ti 3d": 1.1, "Fe 3d": 0.65, "Rh 4d": 0.88}}, "ground_state": {"method": "r²SCAN", "program": "our DFT code", "energy_above_hull_meV_per_atom": 113, "magnetic_order": "ferrimagnetic"}, "notes_on_the_results": {"notes": ["Within 1.5 eV of the Fermi level the density of states, per eV and atom and averaged over about 0.1 eV, is highest (2.59) at the lower end of that range. Within 1.5 eV of the Fermi level it is lowest (0.28) at +1.05 eV.", "The remaining notes are on the crystal's structure and ground state.", "The ground state leaves out spin–orbit coupling, which is strong on Rh, and can change or remove the moments, and with them the order and any gap."]}, "run_times": {"this_property": ["Our DFT code, r²SCAN single point with density of states (6 atoms, 9×9×9 k-mesh, 17×17×17 k-mesh for the density of states, spin-polarised): 84 s on 4 vCPUs (Intel Xeon)."]}}